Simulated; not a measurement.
{"formula": "MnGa2S4", "space_group": "I-4", "property": "altermagnetism and spin splitting", "method": {"name": "r²SCAN", "program": "dft", "known_error": "Its classing of a given order agreed with a second analysis for all 137 antiferromagnets in our tests, so it is as sure as the calculated order and structure."}, "notes": ["These values belong to the calculated collinear order, which may well not be the real one, and another order would have others.", "In the calculated order, spins are opposed in half of the Mn–Mn pairs at 5.46 Å and in half at 6.43 Å. The real crystal's pattern can be another.", "The remaining notes are on the crystal's structure and ground state.", "r²SCAN can choose the wrong magnetic order, or give one to a crystal that really has none."], "caution": "The crystal's structure or ground state is in some doubt; see the notes after the results.", "structure": {"cell": {"a": 5.458, "c": 10.278}, "sites": [["Mn", "2a", 0, 0, 0], ["Ga", "2b", 0, 0, 0.5], ["Ga", "2c", 0, 0.5, 0.25], ["S", "8g", 0.2393, 0.24, 0.369]], "relaxed_in": "r²SCAN", "starting_structure": "a calculated one from the Materials Project"}, "values": {"is_altermagnet": false, "largest_spin_moment_within_a_sphere_μB": 4.2}, "ground_state": {"method": "r²SCAN", "program": "dft", "energy_above_hull_meV_per_atom": 0, "magnetic_order": "antiferromagnetic"}, "notes_on_the_results": {"notes": ["It isn't an altermagnet, since a translation takes one spin's atoms to the other's, which makes the two spins' bands the same at every k-point. None of the orders that were searched is one.", "The remaining notes are on the crystal's structure and ground state.", "Without a U, the gap in r²SCAN of a compound with moments on an open d shell can be several times too narrow."]}}